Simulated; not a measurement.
{"subject": "Diffusion of one Zr adatom on 4H-SiC(0001), with one H on each top Si atom", "series": ["Adatoms on 4H-SiC(0001), with one H on each top Si atom, in which the adatom changes"], "substrate": "The cell has C₄₈H₂₄Si₄₈ and one adatom, in 10.65 × 10.65 Å at 120°, and is 26.3 Å high. The slab was cut from the bulk crystal, with 4 bilayers and an H-capped back. The lowest bilayer and its H are held. Its lattice constants are r²SCAN+rVV10's. It ends on a hexagonally stacked bilayer, which is one of this polytype's two sorts of terrace. The clean slab was relaxed in each semilocal method, also from one random shake, which found nothing lower by over 0.02 eV.", "method": {"r²SCAN+rVV10": "Plane-wave PAW in the DFT code, with a cutoff of 510 eV (the middle of a smooth one), 2 × 2 k-points centred on Γ, Gaussian smearing of 0.01 eV extrapolated to zero, and a dipole correction. Spin is collinear, with a free moment. Each site and saddle is converged to 0.03 eV/Å on DFT's own forces, and each saddle's DFT curvature along its path is negative or nearly zero, unless a doubt says otherwise. Forces had an SCF tolerance of 1e-6 eV an atom, which is looser than the default. Each energy had the default, and the program's search for lower electronic states.", "rev-vdW-DF2": "Converged in the same way in the same cell, with a cutoff of 510 eV. Its points began at r²SCAN+rVV10's, and it had no search of its own for other sites or paths.", "PBEsol": "Converged in the same way in the same cell, with a cutoff of 510 eV. Its points began at r²SCAN+rVV10's, and it had no search of its own for other sites or paths.", "HSE06+D3(BJ)": "Single points on r²SCAN+rVV10's structures, at 510 eV, with the search for lower electronic states. D3 has its published weights, under which its coefficients can jump along a path, so the barriers are HSE06's without it. Only each route's highest saddle was repeated.", "search": "The learned potential PET-MAD-S v1.6.0, corrected to this case's 306 r²SCAN+rVV10 points, proposed the structures. From 6 unlike places it found 13 sites and traced 79 paths between sites. Exchange with the surface's atoms isn't covered. Every energy here is DFT's, but which sites a saddle joins, and the stability of each point in other directions, rest on that corrected potential. Two uncorrected potentials also relaxed starts on and between the surface's caps, and gave no new low site. Routes that stop at a minimum beneath the surface weren't sought.", "left_out": "The energies have no zero-point or thermal part, and no spin–orbit coupling. The cell is neutral, and the surface has no defects but those named."}, "known_errors": ["Against 87 measured barriers on flat faces, mostly of metals, r²SCAN+rVV10's median error is 26% (0.08 eV), more often too high than too low, which misses our mark of 20%. Between cases that share an adatom or a substrate and differ by over 0.1 eV, it has the right order in 169 of 186 pairs, with a mean error of 47% of the mean difference. The measurements have errors too, and those of different laboratories sometimes differ severalfold. Only 9 of them aren't on metals (Ge(001), Si(001), TiO2(110), graphene), and there the median error is 31% (0.09 eV), or 26% in PBEsol.", "Against 26 measured adsorption energies of metal atoms, nearly all on metals, r²SCAN+rVV10's median error is 26% (0.53 eV; always guessing the measured median gives 15%), and it binds too strongly in 21. That misses our mark of 10%.", "A harder search from other starts, begun on another potential, was made for 19 random cases of this sort (4 slower ones, on the less symmetric faces above all, had not ended, and may do worse). It changed 1 of 18 barriers by over 0.03 eV (+0.12 eV), and 3 more had a value in only one of the searches. Rearranged structures are only met by chance, and it met one over 0.1 eV below the usual search's lowest in 4 of those cases. In one its lowest site was 0.1 eV (3%) lower.", "Thicker or wider slabs of this sort weren't tried with an adatom."], "meanings": "An adsorption energy is from the clean slab and the free atom, and is negative where the atom binds. A barrier for hopping is the highest saddle on the lowest route that was found from the adatom's lowest site to a copy of it, less that site's energy. A structure counts as rearranged, and not as a site, if an atom of the slab has left its place, or if the adatom lies over 2 Å below where it would touch the slab from above (by covalent radii). Hydrogen isn't counted in that height, and at a site the hydrogens may have turned, and one may have left its atom, by up to 4.2 Å.", "doubts": ["Some of these results are doubtful; see the notes after them."], "energies_eV": {"adsorption energy": {"r²SCAN+rVV10": -2.655, "rev-vdW-DF2": -2.9, "PBEsol": -3.394, "HSE06+D3(BJ)": -3.142}}, "not_found": ["rev-vdW-DF2 lacks a value where it didn't converge on such a point near the leading method's.", "PBEsol lacks a value where it didn't converge on such a point near the leading method's.", "The barrier for hopping in the easiest direction isn't given in r²SCAN+rVV10, as that route's top is only a move of H, and DFT converged no saddle on the adatom's own move.", "The barrier for hopping in the easiest direction isn't given in HSE06, as that route's top is only a move of H, and DFT converged no saddle on the adatom's own move."], "agreement_between_methods": ["The adsorption energy spans 0.739 eV among these 4 methods, or 24% of their mean size.", "They agree on the sign of each energy that more than one of them gives."], "sites_and_saddles_in_r²SCAN+rVV10": {"lowest site": {"nearest_neighbours_A": "1 H at 1.89, 2 H at 2.05, 1 Si at 2.61, 1 C at 2.71, 2 Si at 2.85", "height_over_the_clean_slab's_outermost_atom_A": 0.62, "most_displaced_atom_of_the_slab": "H, by 2.83 Å, with its neighbours 1 Zr at 1.89 Å", "adatom's_Bader_charge_e": 1.43, "adatom's_Hirshfeld_moment_muB": 1.33, "cell's_moment_muB": 2.0, "highest_filled_and_lowest_empty_level_at_the_sampled_k_points_from_the_vacuum_eV": {"r²SCAN+rVV10": [-4.87, -3.75], "HSE06+D3(BJ)": [-5.14, -3.54]}, "atoms_around_the_adatom_A": "Zr 0.00 0.00 0.00; H 0.15 -0.27 1.87; H -1.95 0.13 -0.60; H 0.87 1.75 -0.60; Si 0.85 -1.47 -1.99; C -0.06 0.11 -2.71; Si -1.85 0.11 -2.17; Si 0.83 1.66 -2.17; H -1.83 -2.96 -0.61; H 3.48 0.10 -0.61; H -1.83 3.18 -0.61; C -0.05 -2.98 -2.73; C 2.61 -1.44 -2.73; Si -1.82 -2.96 -2.10; Si 3.48 0.09 -2.10; C -2.73 -1.43 -2.72; C 2.61 1.65 -2.72; C -2.73 1.65 -2.73; C -0.06 3.19 -2.73"}, "saddle of the hop, whose barrier isn't given": {"energy_over_the_lowest_site_eV": 0.556, "nearest_neighbours_A": "1 H at 1.88, 1 H at 1.89, 1 H at 2.04, 1 Si at 2.66, 1 C at 2.75, 1 Si at 2.75, 1 Si at 2.92", "height_over_the_clean_slab's_outermost_atom_A": 0.64, "most_displaced_atom_of_the_slab": "H, by 2.98 Å, with its neighbours 1 Zr at 1.89 Å", "adatom's_Bader_charge_e": 1.54, "adatom's_Hirshfeld_moment_muB": -0.07, "highest_filled_and_lowest_empty_level_at_the_sampled_k_points_from_the_vacuum_eV": {"r²SCAN+rVV10": [-4.81, -3.92], "HSE06+D3(BJ)": [-5.03, -3.58]}, "adatom's_rough_share_of_the_motion_along_the_path": 0.05, "atoms_around_the_adatom_A": "Zr 0.00 0.00 0.00; H 1.46 0.92 -0.74; H 0.14 -0.05 1.88; H -1.92 0.04 -0.68; Si 0.83 -1.51 -2.02; C -0.07 0.05 -2.75; Si 0.80 1.59 -2.09; Si -1.86 0.07 -2.25; H -1.84 -2.99 -0.64; H 3.56 0.06 -0.65; H -1.86 3.13 -0.63; C 2.60 -1.48 -2.74; Si 3.48 0.06 -2.14; C -0.06 -3.03 -2.75; C 2.59 1.60 -2.75; Si -1.83 -3.01 -2.14; C -2.74 -1.48 -2.76; C -0.07 3.15 -2.74"}, "other site 1": {"energy_over_the_lowest_site_eV": 0.303, "nearest_neighbours_A": "1 H at 1.79, 1 H at 1.89, 1 H at 2.09, 2 Si at 2.63", "height_over_the_clean_slab's_outermost_atom_A": 0.6, "most_displaced_atom_of_the_slab": "H, by 2.93 Å, with its neighbours 1 Zr at 1.89 Å", "adatom's_Bader_charge_e": 1.7, "adatom's_Hirshfeld_moment_muB": 0.0, "highest_filled_and_lowest_empty_level_at_the_sampled_k_points_from_the_vacuum_eV": {"r²SCAN+rVV10": [-5.38, -3.9]}, "atoms_around_the_adatom_A": "Zr 0.00 0.00 0.00; H -0.78 1.33 -0.91; H -0.16 0.31 1.85; H 1.00 -1.70 -0.67; Si -1.72 -0.15 -1.98; Si 0.99 1.41 -1.98; C 0.09 -0.15 -2.70; Si 0.98 -1.70 -2.25; H -1.79 3.10 -0.60; H -1.67 -3.19 -0.60; H 3.61 -0.15 -0.61; Si -1.70 2.94 -2.08; C -2.59 1.40 -2.69; C 0.09 2.94 -2.69; C -2.60 -1.68 -2.71; C 2.76 1.41 -2.71; Si -1.71 -3.20 -2.10; Si 3.63 -0.12 -2.10"}, "other site 2": {"energy_over_the_lowest_site_eV": 0.469, "nearest_neighbours_A": "3 H at 1.97, 1 C at 2.59, 3 Si at 2.61", "height_over_the_clean_slab's_outermost_atom_A": 0.42, "most_displaced_atom_of_the_slab": "H, by 0.24 Å", "adatom's_Bader_charge_e": 1.03, "adatom's_Hirshfeld_moment_muB": 0.0, "highest_filled_and_lowest_empty_level_at_the_sampled_k_points_from_the_vacuum_eV": {"r²SCAN+rVV10": [-3.65, -2.44]}, "atoms_around_the_adatom_A": "Zr 0.00 0.00 0.00; H 0.97 1.69 -0.26; H -1.95 0.00 -0.26; H 0.97 -1.69 -0.26; C 0.00 0.00 -2.59; Si 0.88 -1.52 -1.93; Si -1.76 0.00 -1.93; Si 0.88 1.52 -1.93; H -1.76 3.05 -0.41; H 3.52 0.00 -0.41; H -1.76 -3.05 -0.41; C 0.01 3.08 -2.53; C 2.66 -1.55 -2.52; C 2.66 1.55 -2.52; C -2.67 1.53 -2.52; C 0.01 -3.08 -2.52; C -2.67 -1.53 -2.52; Si 3.53 0.00 -1.90; Si -1.76 3.05 -1.90; Si -1.76 -3.05 -1.90"}}, "clean_surface": {"band_edges_on_a_Γ_centred_3x3_mesh_from_the_vacuum_eV": {"r²SCAN+rVV10": [-6.13, -3.29], "HSE06+D3(BJ)": [-6.49, -3.07]}, "the_same_at_the_k_points_of_the_adatom's_runs,_which_can_miss_the_edges": {"r²SCAN+rVV10": [-6.13, -3.29], "HSE06+D3(BJ)": [-6.49, -3.07]}}, "free_atom": {"moment_muB": {"r²SCAN+rVV10": 4.0, "rev-vdW-DF2": 2.0, "PBEsol": 4.0, "HSE06+D3(BJ)": 4.0}, "note": "Each is that method's lowest state, while the real atom has 2 unpaired electrons (by ASE's table)."}, "notes_on_the_results": {"doubts": ["The search in r²SCAN+rVV10 ended with a site or path that DFT hadn't converged and that might change a barrier.", "The search in r²SCAN+rVV10 stopped at its limit of paths or time, with rival routes untraced, so a barrier may be too high.", "At the lowest site one Si–H bond has gone from 1.49 to 4.10 Å, with that H 1.89 Å from the adatom. So the adsorption energy includes a partial or whole reaction with the surface, and a hop may break and remake such bonds.", "In r²SCAN+rVV10 and HSE06+D3(BJ) the spin differs between a site and its saddle. The barrier assumes that it changes freely, and a crossing of the two states elsewhere on the path could lie higher."]}, "run_times": ["r²SCAN+rVV10 relaxation of a clean slab (120 atoms): 69 s on 16 vCPUs (AMD EPYC).", "search for sites and paths on the learned potential PET-MAD-S v1.6.0 (121 atoms): 248 s on 16 vCPUs (AMD EPYC).", "r²SCAN+rVV10 single points that steer the search in the DFT code, 65 runs (121 atoms): 11 to 39 s each on one H100.", "search for sites and paths on the learned potential PET-MAD-S v1.6.0, corrected to the DFT points so far, 12 runs (121 atoms): 2,154 to 12,350 s each on 16 vCPUs (AMD EPYC, Intel Xeon).", "r²SCAN+rVV10 points that settle a minimum, and its search for lower states, in the DFT code, 11 runs (121 atoms): 36 to 157 s each on one H100.", "r²SCAN+rVV10 points that settle a saddle, and its search for lower states, in the DFT code, 21 runs (121 atoms): 43 to 212 s each on one H100.", "search for sites between the caps, on the learned potential PET-MAD-S v1.6.0 (121 atoms): 97 s on 16 vCPUs (AMD EPYC).", "search for sites between the caps, on the learned potential PET-OMat-S v1.0.0 (121 atoms): 58 s on 16 vCPUs (AMD EPYC).", "r²SCAN+rVV10 single point of a clean slab, with the search for lower states, in the DFT code (120 atoms): 82 s on 16 vCPUs (AMD EPYC).", "r²SCAN+rVV10 states of a free atom in the DFT code (1 atoms): 112 s on 8 vCPUs (AMD EPYC).", "r²SCAN+rVV10 single point of a clean slab, for its band edges, in the DFT code (120 atoms): 12 s on one H200.", "rev-vdW-DF2 relaxation of a clean slab, 2 runs (120 atoms): 32 to 186 s each on 16 vCPUs (Intel Xeon, Intel Xeon 6975P-C).", "rev-vdW-DF2 single point of a clean slab, with the search for lower states, in the DFT code (120 atoms): 129 s on 16 vCPUs (Intel Xeon).", "rev-vdW-DF2 states of a free atom in the DFT code (1 atoms): 83 s on 8 vCPUs (AMD EPYC).", "rev-vdW-DF2 points that settle a minimum, and its search for lower states, in the DFT code (121 atoms): 35 s on one H100.", "rev-vdW-DF2 points that settle a saddle, and its search for lower states, in the DFT code, 2 runs (121 atoms): 47 to 103 s each on one H100.", "PBEsol relaxation of a clean slab, 2 runs (120 atoms): 14 to 62 s each on 16 vCPUs (AMD EPYC, Intel Xeon 6975P-C).", "PBEsol single point of a clean slab, with the search for lower states, in the DFT code (120 atoms): 102 s on 16 vCPUs (Intel Xeon).", "PBEsol states of a free atom in the DFT code (1 atoms): 55 s on 8 vCPUs (AMD EPYC).", "PBEsol points that settle a minimum, and its search for lower states, in the DFT code (121 atoms): 43 s on one H100.", "PBEsol points that settle a saddle, and its search for lower states, in the DFT code, 2 runs (121 atoms): 45 to 512 s each on one H100.", "HSE06+D3(BJ) single point of a clean slab, with the search for lower states, in the DFT code (120 atoms): 382 s on 32 vCPUs (AMD EPYC).", "HSE06+D3(BJ) states of a free atom in the DFT code (1 atoms): 553 s on 8 vCPUs (Intel Xeon).", "HSE06+D3(BJ) single point of a clean slab, for its band edges, in the DFT code (120 atoms): 96 s on 32 vCPUs (AMD EPYC 9755).", "HSE06+D3(BJ) single points, with the search for lower states, in the DFT code (121 atoms): 82 s on one H100."]}